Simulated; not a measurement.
{"formula": "KAsIF3", "space_group": "P-1", "property": "refractive index and optical absorption", "method": {"name": "r²SCAN by independent particles, moved to HSE06's gap, without excitons, local fields, phonons or spin–orbit coupling", "program": "dft", "known_error": "In our tests on 54 crystals with direct gaps over 1.2 eV, it missed the refractive index measured below the gap by 3% on average, while Abbe numbers were about a quarter too high, and absorption near the edge was often only half the measured."}, "notes": ["Local fields, which are strong in a molecule or a molecular ion, would lower the index most along its bonds, and can halve the birefringence. If p, d or f levels of I form a band edge, spin–orbit coupling mixes them, which can brighten a weak or forbidden transition, though not one that parity forbids, and can shrink the spread between polarisations.", "The onsets rest on HSE06's gap, which is too narrow in such halides, and leave out excitons, which lower a real edge and so take back part of that error. In our tests on five, that gap lay from 1.5 eV under the measured edge of absorption to 0.3 above it.", "Coordinates of k are in the reciprocal axes of the conventional cell.", "The remaining notes are on the crystal's structure and ground state.", "The gap of a halide in r²SCAN is typically 25 to 35% too narrow, by our tests.", "With spin–orbit coupling a gap in r²SCAN is usually too narrow, so it needn't be nearer the real one than the gap without."], "caution": "Some of these results are doubtful; see the notes after them.", "values": {"refractive_index_at_long_wavelengths": 1.79, "electronic_permittivity": 3.21, "refractive_index_at_589_nm": 1.85, "refractive_index_at_589_nm_by_polarisation": {"at 53° from a": 1.7, "at 29° from c": 1.9, "at 14° from b": 1.94}, "birefringence_at_long_wavelengths": 0.201, "birefringence_at_589_nm": 0.242, "abbe_number": 19, "onset_of_direct_absorption_at_1_per_μm_eV": 4.6, "onset_above_band_gap_eV": 0.05, "onset_of_direct_absorption_at_10_per_μm_eV": 4.68, "direct_absorption_at_589_nm_per_μm": 0, "efficiency_of_an_ideal_solar_cell_0.5_μm_thick_by_direct_absorption_percent": 0.0}, "structure": {"cell": {"a": 4.628, "b": 8.314, "c": 8.706, "alpha": 114.08, "beta": 101.03, "gamma": 104.88}, "sites": [["K", "2i", 0.0247, 0.3633, 0.172], ["As", "2i", 0.3263, 0.1835, 0.7266], ["I", "2i", 0.4699, 0.7977, 0.6114], ["F", "2i", 0.2981, 0.1915, 0.9301], ["F", "2i", 0.2551, 0.7166, 0.1744], ["F", "2i", 0.3377, 0.4204, 0.7995]], "relaxed_in": "r²SCAN", "starting_structure": "a calculated one from the Alexandria database"}, "ground_state": {"method": "r²SCAN", "program": "dft", "energy_above_hull_meV_per_atom": 0, "magnetic_order": "none"}, "notes_on_the_results": {"notes": ["Every transition is moved up by 0.61 eV, which makes the least direct gap 4.60 eV, as in HSE06. The band gap in HSE06 is 4.55 eV, and without phonons nothing is absorbed between the two.", "The transition across r²SCAN's least direct gap, at a point near k = (−0.19, 0.2, 0.45), is weak: its Kane energy 2|p|²/m is 0.96 eV, as a mean over polarisations. The first transition at that point whose mean Kane energy is 1 eV or more lies 0.51 eV higher. But absorption is strong just above that gap, so the transition across the least direct gap doesn't describe the edge.", "Some polarisation reaches 1 per μm at 4.60 eV, and at 4.73 eV all of them do, a spread of 0.13 eV. The first polarisation lies at 21° from a and the last at 38° from c, 84° apart.", "Up to 12 eV, the mean ε₂, smoothed by 0.1 eV, has peaks of 6.1 at 5.1 eV, 0.99 at 7.0 eV, 3.7 at 8.6 eV and 3.2 at 9.7 eV.", "Spin–orbit coupling, which is left out, narrows the least direct gap by 0.26 eV, and may move the onsets by as much.", "The remaining notes are on the crystal's structure and ground state.", "The crystal's relaxation moved far from the starting structure."]}, "run_times": {"this_property": ["HSE06 single point with band energies (12 atoms, 24 k-points, bands at 7 k-points): 19 s on 16 vCPUs (Intel Xeon).", "r²SCAN single point with independent-particle optics (12 atoms, 72 k-points, 36-point k-mesh for the optics, 114 bands, k·p interpolation between the k-points): 92 s on 4 vCPUs (Intel Xeon).", "r²SCAN single point with independent-particle optics (12 atoms, 72 k-points, 1 k-point for the optics, 27 empty bands): 47 s on 4 vCPUs (Intel Xeon).", "Together these used 14 vCPU-minutes."]}}